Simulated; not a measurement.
{"formula": "SrCo3B2", "space_group": "P6/mmm", "property": "relaxed structure and formation energy", "method": {"name": "r²SCAN", "program": "dft", "known_error": "On alloys and other crystals with few anions or none in our tests, it missed measured formation enthalpies by 0.05 eV per atom and volumes by 1.5% on average. Its competing phases and elements may have used any of our builds. Put on one zero, their energies agreed within 0.13 meV per atom in nine of ten, but about one magnetic run in fifty ended in another state."}, "notes": ["A learned potential took the relaxation's first steps, and DFT finished it. No distortion of lower symmetry was looked for, except any that an order of spins or orbitals brings, so the crystal may be unstable against one.", "The hull is built from a list of measured and predicted phases of these elements, in the same method. Most of those were relaxed by a learned potential and then loosely by DFT, which in a few left the potential's cell as it was.", "In our tests the cohesive energies of 22 transition metals missed by 0.4 eV per atom on average, and a compound carries its elements' errors in proportion.", "The states at the Fermi level are averaged over about 0.1 eV.", "Our list of phases has no other structure of this formula, so none was compared.", "r²SCAN puts the magnetic metals Cr, Fe and Co too low in energy beside many of their compounds, so one that has been made can seem unstable, most of all where that element is among its competing phases. In our tests, the formation energies of CoSb, Co₂P, Zr₂Co, HfCo₂, FeGe, FeSi and Cr₃Si lay about 0.1 to 0.2 eV per atom above measured ones, but those of Pt's alloys with Cr or Fe (CrPt₃, FePt, FePt₃ and Fe₃Pt) lay about as far below."], "structure": {"cell": {"a": 5.285, "c": 2.758}, "sites": [["Sr", "1a", 0, 0, 0], ["Co", "3g", 0.5, 0, 0.5], ["B", "2c", "1/3", "2/3", 0]], "relaxed_in": "r²SCAN", "before_relaxation": {"source": "a calculated one from the Alexandria database", "space_group": "P6/mmm", "cell": {"a": 5.317, "c": 2.794}, "sites": [["Sr", "1a", 0, 0, 0], ["Co", "3g", 0.5, 0, 0.5], ["B", "2c", "1/3", "2/3", 0]]}}, "values": {"formation_energy_eV_per_atom": -0.05, "energy_above_hull_meV_per_atom": 188, "cohesive_energy_eV_per_atom": 4.78, "band_gap_eV": 0.0, "states_at_fermi_level_per_eV_per_atom": 0.33, "unenhanced_sommerfeld_coefficient_mJ_per_K2_per_mol_of_atoms": 0.77, "density_g_per_cm3": 7.12, "volume_Å3_per_atom": 11.12, "magnetic_order": "none", "dimensions_of_bonding": 3, "is_polar": false, "nearest_neighbours_Å": {"Co–B": 2.06, "Sr–Sr": 2.76}, "neighbours": {"Sr": "2 Sr at 2.76 Å, 12 Co at 2.98 Å and 6 B at 3.05 Å", "Co": "4 B at 2.06 Å, 6 Co (4 at 2.64 and 2 at 2.76 Å) and 4 Sr at 2.98 Å", "B": "6 Co at 2.06 Å and 3 Sr at 3.05 Å"}, "lowest_mixture_of_other_formulas": [{"formula": "SrCo2B2", "space_group": "I4/mmm", "share_of_atoms": 0.833, "formation_energy_eV_per_atom": -0.286, "structure_is_from": "Alexandria"}, {"formula": "Co", "share_of_atoms": 0.167}], "energy_above_that_mixture_meV_per_atom": 188}, "notes_on_the_results": {"notes": ["The formation energy is relative to fcc Sr (ferromagnetic in r²SCAN, unlike the real metal; the moments lower that metal by about 8 meV per Sr atom), ferromagnetic fcc Co (lower in r²SCAN than its usual form) and α-rhombohedral B.", "No lower state came from starting with parallel or opposed spins."]}, "run_times": {"relaxation_and_ground_state": ["The learned potential PET-OMat, first guess at the structure, which DFT may not use (6 atoms): 7 s on 4 vCPUs (AMD EPYC).", "r²SCAN single point, 11 runs: from 6 s (6 atoms, 637 k-points, light settings) to 44 s (12 atoms, 312 k-points, spin-polarised, light settings) on 4 vCPUs (Intel Xeon), summing to 2.7 min.", "r²SCAN single point, 2 runs (12 atoms, spin-polarised, light settings): 9 s (7×7×7 k-mesh) and 14 s (384 k-points) on 16 vCPUs.", "r²SCAN relaxation (6 atoms, 637 k-points, 6 steps): 10 s on 4 vCPUs (Intel Xeon).", "r²SCAN single point with band energies (6 atoms, 896 k-points, bands at 272 k-points): 17 s on 4 vCPUs (Intel Xeon).", "Together these used 19 vCPU-minutes."]}}